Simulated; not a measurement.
{"reaction": "[WO₂(C₃H₃O₄)(OH)(H₂O)] + C₃H₄O₄ ⇌ [WO₂(C₃H₃O₄)₂(H₂O)] + H₂O", "what": "Exchange of hydroxide, oxide or water for C₃H₄O₄, to give W(VI) with 2 × malonate, at a net charge of 0", "ligand": {"name": "malonate", "as_a_neutral_molecule": "C₃H₄O₄", "SMILES_without_its_movable_protons,_and_with_its_donors_numbered": "[O-:1]C(=[O:2])CC([O-:3])=[O:4]"}, "about": "An equilibrium in water at 25 °C and infinite dilution, of the sort that decides what wet etches, cleans and polishes dissolve and keep in solution. A complex here has one central atom, and is given in its lowest form found, with whatever number of bound waters that has. Ions and ligands are crossed to fill series, so many of these species would really precipitate, polymerise or react further, or form too slowly to be seen, and none of that is considered.", "series": ["Exchange of hydroxide, oxide or water for C₃H₄O₄, to give M(VI) with 2 × malonate, at a net charge of 0", "Exchange of hydroxide, oxide or water for L, with a charge of 0, to give W(VI) with 2 × L, at a net charge of 0", "Exchange of hydroxide, oxide or water for C₃H₄O₄, to give W(VI) with n × malonate, at a net charge of 0", "Exchange of hydroxide, oxide or water for C₃H₄O₄, to give W(VI) with 2 × malonate, at a net charge of q"], "method": {"solvent": "There are two models of the water, both inside a continuum. The fuller one gives each solute 12 explicit outer waters, beyond any that are bound to its centre. The other has no outer waters. The continuum has no hydrogen bonds, and hydrates small or highly charged ions too weakly, so without outer waters a reaction that neutralises charge is often too favourable by many powers of ten.", "structures": "The learned potential OrbMol-v2, with a cheap continuum and corrections from DFT, searched the number of bound waters, the donors, the protons' places, the shape and the conformation. The lowest forms were then relaxed in B3LYP-D4 by PySCF, in C-PCM water with SMD's radii, with def2-SVP on H to F, def2-TZVP on heavier atoms (less the main groups' f functions), and diffuse functions on N, chalcogens and halogens. They were ranked by their free energy in ωB97M-V, the main method, less 8 kJ/mol for each bound water, which is our estimate of its gain from outer waters. The lowest was given outer waters, as were any close second and any likely form with one or two more bound waters, which may last only among outer ones. The lowest of those was then taken, by that method and the potential's vibrations, or by DFT's own where those were in doubt. It's used in every method. The model with no outer waters uses the form from which that cluster was begun, which needn't be its own lowest. Except under its clusters, a species is described below as it is with no outer waters.", "outer_waters": "The learned potential searched about 250 arrangements of the outer waters on that form, and B3LYP-D4 relaxed the whole of the likeliest cluster in which the solute keeps its protons and ligands. Its vibrations are from one-sided differences of DFT's forces, less the potential's estimate of their anharmonic error. A solute X has the chemical potential of X(H₂O)₁₂, less that of (H₂O)₁₂ at a twelfth of the liquid's concentration. One minimum so stands for the liquid's many arrangements. Bound waters may come off as it relaxes, which leaves more than 12 outer ones, and those further ones are subtracted at water's own chemical potential. The solute's conformation isn't searched again among the waters, so it may keep an inner hydrogen bond that they would really open. A free ligand, or an ion with only water's ligands, usually has the mean of two or three independent searches. Any CCSD(T) value with outer waters is ωB97M-V's, plus what CCSD(T) changes in the reaction without them, in which each proton is for this counted as H₃O⁺ less H₂O. There is none if a species has another form among the waters.", "free_energies": "All methods share the terms for nuclear motion: a rigid rotor with B3LYP-D4's unscaled harmonic vibrations, from differences of its forces, with Grimme's free-rotor entropy for modes under about 100 cm⁻¹. Small imaginary wavenumbers, which waters' nearly free turns often give, count as real. The terms include the spin's multiplicity and the symmetry number, which for a complex and its clusters is that of its donors on the nearest ideal polyhedron, halved if it's chiral and its ligand isn't. A linear complex has the whole molecule's, if that is larger. Other forms, conformers and orbital degeneracy aren't counted. Solutes are at 1 mol/L, and water is the pure liquid.", "stand_ins": "So it searched again, with a closed-shell element standing in for the centre, for the outer waters of [WO₂(C₃H₃O₄)(OH)(H₂O)], and for the outer waters of [WO₂(C₃H₃O₄)₂(H₂O)]. DFT relaxed both results with the real element, and the second was taken if it was clearly lower or a new form.", "open_forms": "Where one of the free ligand's lowest forms was closed by a hydrogen bond from an acidic OH, its open conformers were searched too, and the lowest was also given outer waters, unless it lay far higher.", "further_searches": "DFT also relaxed a form of [WO₂(C₃H₃O₄)₂(H₂O)] that was taken from a like ion or from a second search, and compared it with outer waters.", "energies": "Final energies are single points by PySCF, in the def2-TZVPD basis with density fitting, in SMD's continuum of water at 25 °C, with SMD18's radii for Br and I and at least 2 Å for each metal. Elements past Kr have def2's scalar-relativistic core potentials, and there is no other relativity, no spin–orbit coupling and no counterpoise correction. The second continuum is C-PCM, with 1.2 times the van der Waals radii (1.32 Å for H, and at least 2.4 Å for metals) and no surface tensions. The values in a vacuum are on the same structures. There most ions with two or more negative charges don't bind their last electrons, which only the basis holds in.", "water": "With outer waters, a water molecule's chemical potential is the step from (H₂O)₁₂ to (H₂O)₁₃, by the means of about 16 searches of each. Without them, it's that of one molecule in the continuum, at 55.34 mol/L.", "properties": "Charges, spins and Wiberg's bond orders are of ωB97M-V's orbitals in SMD, in intrinsic atomic orbitals that are built on the free atoms' Hartree–Fock orbitals. The frontier levels are that calculation's too, where the lowest empty one is often a diffuse state, and the dipole is about the centre of mass.", "tests": "Of 464 species that were searched again with twice the starts, 13 came out over 14 kJ/mol lower with outer waters, which is 2.5 powers of ten in a constant, and 13 as much higher. The largest fall was 25 kJ/mol. Of 925 searches of outer waters on ions that had several, 1 ended over 25 kJ/mol above their middle one, or the lower of two. Such a stray is left out, but wouldn't be noticed in a complex with a ligand, which nearly always has only one. In 189 reactions with no outer waters, ωB97M-V/def2-QZVPPD was 2.9 kJ/mol from the main method on average (4.2% of their free energies' mean size). In 189 reactions with no outer waters, ωB97M-V by Psi4 was 0.9 kJ/mol from the main method on average (1.3% of their free energies' mean size).", "runs": "The runs below include those on rival forms, whose warnings needn't apply to the forms that are used."}, "doubts": ["Some of these results are doubtful; see the notes after them."], "results": [{"model": "with 12 outer waters", "equation": "[WO₂(C₃H₃O₄)(OH)(H₂O)] + C₃H₄O₄ ⇌ [WO₂(C₃H₃O₄)₂(H₂O)] + H₂O", "known_error": "We found too few measured constants of this sort to check it. As a rough guide, this is the check of our binding constants. Against 553 binding constants that were measured, or follow from measured constants, ωB97M-V's values with 12 outer waters were 2.5 powers of ten off on average (50% of their mean size), with a mean error of +1.8.", "scatter": "Independent searches of one solute's outer waters scatter by about 6 kJ/mol, which here is a standard deviation of about 1.5 in the value.", "log₁₀ K of exchange": {"ωB97M-V": -0.5, "PBE0-D3(BJ)": -1.1, "r²SCAN-D4": -1.2}, "agreement": "The 3 methods agree in sign, and span 0.7. They share the structures and the model of the water, whose errors aren't in that spread."}, {"model": "with no outer waters", "equation": "[WO₂(C₃H₃O₄)(OH)(H₂O)] + C₃H₄O₄ ⇌ [WO₂(C₃H₃O₄)₂(H₂O)] + H₂O", "known_error": "We found too few measured constants of this sort to check it. As a rough guide, this is the check of our binding constants. Against 553 binding constants that were measured, or follow from measured constants, ωB97M-V's values with no outer waters were 9.3 powers of ten off on average (185% of their mean size), with a mean error of +9.3.", "log₁₀ K of exchange": {"ωB97M-V": -4.0, "PBE0-D3(BJ)": -4.1, "r²SCAN-D4": -4.0, "LC-ωPBE-D3(BJ)": -4.2}, "agreement": "The 4 methods agree in sign, and span 0.2, or 5% of ωB97M-V's value. They share the structures and the model of the water, whose errors aren't in that spread.", "in_another_continuum": {"ωB97M-V in C-PCM": -6.5}}], "free_energy's_parts_kJ_per_mol": {"ωB97M-V energy in a vacuum": 5.0, "ωB97M-V SMD solvation": -14.0, "B3LYP-D4 nuclear motion, with spin and symmetry": 32.0, "total with no outer waters": 23.0, "ωB97M-V change to the model with outer waters": -20.0, "total with 12 outer waters": 2.9}, "species": [{"species": "[WO₂(C₃H₃O₄)(OH)(H₂O)]", "spin": "singlet", "coordination_number": 6, "shape": "distorted octahedral", "opposite_each_other": ["H₂O and O", "O and carboxyl O of C₃H₃O₄", "OH and carboxyl O of C₃H₃O₄"], "bonds_to_the_centre": [{"donor": "carboxyl O of C₃H₃O₄", "B3LYP-D4_lengths_Å": [2.017, 2.305], "ωB97M-V_bond_orders": [0.53, 0.22]}, {"donor": "O", "B3LYP-D4_lengths_Å": [1.73, 1.731], "ωB97M-V_bond_orders": [1.7, 1.69]}, {"donor": "OH", "B3LYP-D4_lengths_Å": [1.911], "ωB97M-V_bond_orders": [0.83]}, {"donor": "H₂O", "B3LYP-D4_lengths_Å": [2.322], "ωB97M-V_bond_orders": [0.22]}], "ωB97M-V_charges_e": {"W": 2.05, "C₃H₃O₄": -0.43, "O, on average": -0.69, "H₂O": 0.15, "OH": -0.39}, "the_ligands'_movable_protons_are_on": {"carboxyl O": 1}, "most_positive_proton": {"on": "O", "ωB97M-V_charge_e": 0.445, "B3LYP-D4_bond_length_Å": 0.979}, "ωB97M-V_levels_eV": {"highest filled": -10.873, "lowest empty": 0.551}, "ωB97M-V_dipole_D": 15.57, "ωB97M-V_SMD_solvation_energy_kJ_per_mol": -172.4, "B3LYP-D4_zero_point_energy_kJ_per_mol": 290.8, "symmetry_number": 0.5, "searched": {"relaxations by the learned potential": 660, "constitutions ranked by DFT": 81, "forms that DFT began to relax": 14}, "other_forms": [{"form": "[WO(C₃H₃O₄)(OH)₃(H₂O)]", "spin": "singlet", "shape": "octahedral", "donors": {"carboxyl O of C₃H₃O₄": 1, "H₂O": 1, "OH": 3, "O": 1}, "the_ligands'_movable_protons_are_on": {"carboxyl O": 1}, "free_energy_above_it_with_no_outer_waters_kJ_per_mol": {"ωB97M-V": 14.2, "PBE0-D3(BJ)": 7.5, "r²SCAN-D4": 2.7, "LC-ωPBE-D3(BJ)": 12.5}}, {"form": "[WO₂(C₃H₃O₄)(OH)(H₂O)]", "spin": "singlet", "shape": "octahedral", "donors": {"carboxyl O of C₃H₃O₄": 2, "H₂O": 1, "O": 2, "OH": 1}, "the_ligands'_movable_protons_are_on": {"carboxyl O": 1}, "free_energy_above_it_with_no_outer_waters_kJ_per_mol": {"ωB97M-V": 8.6, "PBE0-D3(BJ)": 11.2, "r²SCAN-D4": 10.8, "LC-ωPBE-D3(BJ)": 11.9}}], "forms_compared_with_outer_waters": {"about": "Each is from its own search, and as DFT left it. Their free energies are by ωB97M-V and the learned potential's vibrations, and are unsure by about 10 kJ/mol. ", "forms": [{"form": "[WO₂(C₃H₃O₄)(OH)(H₂O)]", "spin": "singlet", "shape": "octahedral", "donors": {"carboxyl O of C₃H₃O₄": 2, "O": 2, "H₂O": 1, "OH": 1}, "the_ligands'_movable_protons_are_on": {"carboxyl O": 1}, "free_energy_kJ_per_mol": 0}, {"form": "[WO(C₃H₃O₄)(OH)₃(H₂O)]", "spin": "singlet", "shape": "octahedral", "donors": {"carboxyl O of C₃H₃O₄": 1, "H₂O": 1, "OH": 3, "O": 1}, "the_ligands'_movable_protons_are_on": {"carboxyl O": 1}, "free_energy_kJ_per_mol": 13}]}, "its_clusters_with_outer_waters": [{"hydrogen_bonds_given_to_the_outer_waters": 4, "hydrogen_bonds_taken_from_them": 4, "ωB97M-V_charge_on_them_e": 0.17, "B3LYP-D4_bonds_to_the_centre_Å": {"carboxyl O of C₃H₃O₄": [2.061, 2.237], "O": [1.734, 1.746], "OH": [1.893], "H₂O": [2.221]}, "ωB97M-V_chemical_potential_less_that_with_no_outer_waters_kJ_per_mol": -18.3}]}, {"species": "C₃H₄O₄", "spin": "singlet", "the_ligands'_movable_protons_are_on": {"carboxyl O": 2}, "most_positive_proton": {"on": "O", "ωB97M-V_charge_e": 0.434, "B3LYP-D4_bond_length_Å": 0.977}, "ωB97M-V_most_negative_donor's_charge_e": -0.59, "ωB97M-V_levels_eV": {"highest filled": -10.992, "lowest empty": 0.852}, "ωB97M-V_dipole_D": 4.01, "ωB97M-V_SMD_solvation_energy_kJ_per_mol": -56.5, "B3LYP-D4_zero_point_energy_kJ_per_mol": 200.4, "symmetry_number": 1, "searched": {"relaxations by the learned potential": 352, "constitutions ranked by DFT": 2, "forms that DFT began to relax": 8}, "other_forms": [{"form": "C₃H₄O₄", "spin": "singlet", "the_ligands'_movable_protons_are_on": {"carboxyl O": 2}, "conformation": "closed by a hydrogen bond from an acidic OH to another of its oxygens", "free_energy_above_it_with_no_outer_waters_kJ_per_mol": {"ωB97M-V": -3.6, "PBE0-D3(BJ)": -7.9, "r²SCAN-D4": -8.0, "LC-ωPBE-D3(BJ)": -5.3}}], "forms_compared_with_outer_waters": {"about": "Each is from its own search, and as DFT left it. Their free energies are by ωB97M-V and the learned potential's vibrations, and are unsure by about 10 kJ/mol. ", "forms": [{"form": "C₃H₄O₄", "spin": "singlet", "the_ligands'_movable_protons_are_on": {"carboxyl O": 2}, "free_energy_kJ_per_mol": 0}, {"form": "C₃H₄O₄", "spin": "singlet", "the_ligands'_movable_protons_are_on": {"carboxyl O": 2}, "conformation": "closed by a hydrogen bond from an acidic OH to another of its oxygens", "free_energy_kJ_per_mol": 7}]}, "its_clusters_with_outer_waters": [{"hydrogen_bonds_given_to_the_outer_waters": 2, "hydrogen_bonds_taken_from_them": 4, "ωB97M-V_charge_on_them_e": 0.11, "ωB97M-V_chemical_potential_less_that_with_no_outer_waters_kJ_per_mol": 4.6}, {"hydrogen_bonds_given_to_the_outer_waters": 2, "hydrogen_bonds_taken_from_them": 5, "ωB97M-V_charge_on_them_e": 0.05, "ωB97M-V_chemical_potential_less_that_with_no_outer_waters_kJ_per_mol": -3.6}, {"hydrogen_bonds_given_to_the_outer_waters": 2, "hydrogen_bonds_taken_from_them": 3, "ωB97M-V_charge_on_them_e": 0.13, "ωB97M-V_chemical_potential_less_that_with_no_outer_waters_kJ_per_mol": 4.9}]}, {"species": "[WO₂(C₃H₃O₄)₂(H₂O)]", "spin": "singlet", "coordination_number": 6, "shape": "distorted octahedral", "opposite_each_other": ["H₂O and O", "O and carboxyl O of C₃H₃O₄", "carboxyl O of C₃H₃O₄ and carboxyl O of C₃H₃O₄"], "bonds_to_the_centre": [{"donor": "carboxyl O of C₃H₃O₄", "B3LYP-D4_lengths_Å": [1.962, 1.986, 2.247], "ωB97M-V_bond_orders": [0.62, 0.59, 0.25]}, {"donor": "O", "B3LYP-D4_lengths_Å": [1.724, 1.727], "ωB97M-V_bond_orders": [1.74, 1.72]}, {"donor": "H₂O", "B3LYP-D4_lengths_Å": [2.317], "ωB97M-V_bond_orders": [0.22]}], "ωB97M-V_charges_e": {"W": 2.05, "C₃H₃O₄, on average": -0.43, "O, on average": -0.66, "H₂O": 0.13}, "the_ligands'_movable_protons_are_on": {"carboxyl O": 2}, "most_positive_proton": {"on": "O", "ωB97M-V_charge_e": 0.437, "B3LYP-D4_bond_length_Å": 0.972}, "ωB97M-V_levels_eV": {"highest filled": -10.92, "lowest empty": 0.206}, "ωB97M-V_dipole_D": 19.04, "ωB97M-V_SMD_solvation_energy_kJ_per_mol": -212.1, "B3LYP-D4_zero_point_energy_kJ_per_mol": 435.8, "symmetry_number": 0.5, "searched": {"relaxations by the learned potential": 308, "constitutions ranked by DFT": 32, "forms that DFT began to relax": 9}, "other_forms": [{"form": "[WO₂(C₃H₃O₄)₂]", "spin": "singlet", "shape": "octahedral", "donors": {"carboxyl O of C₃H₃O₄": 4, "O": 2}, "the_ligands'_movable_protons_are_on": {"carboxyl O": 2}, "free_energy_above_it_with_no_outer_waters_kJ_per_mol": {"ωB97M-V": -10.3, "PBE0-D3(BJ)": -13.2, "r²SCAN-D4": -11.0, "LC-ωPBE-D3(BJ)": -15.7}}, {"form": "[WO(C₃H₂O₄)(C₃H₃O₄)(OH)]", "spin": "singlet", "shape": "octahedral", "donors": {"carboxyl O of C₃H₂O₄": 2, "carboxyl O of C₃H₃O₄": 2, "OH": 1, "O": 1}, "the_ligands'_movable_protons_are_on": {"carboxyl O": 1}, "free_energy_above_it_with_no_outer_waters_kJ_per_mol": {"ωB97M-V": -0.3, "PBE0-D3(BJ)": -6.8, "r²SCAN-D4": -7.5, "LC-ωPBE-D3(BJ)": -7.8}}, {"form": "[WO₂(C₃H₃O₄)(C₃H₄O₄)(OH)]", "spin": "singlet", "shape": "octahedral", "donors": {"carboxyl O of C₃H₄O₄": 1, "carboxyl O of C₃H₃O₄": 2, "O": 2, "OH": 1}, "the_ligands'_movable_protons_are_on": {"carboxyl O": 3}, "free_energy_above_it_with_no_outer_waters_kJ_per_mol": {"ωB97M-V": -10.5, "PBE0-D3(BJ)": -12.9, "r²SCAN-D4": -11.5, "LC-ωPBE-D3(BJ)": -12.9}}], "B3LYP-D4_harmonic_wavenumbers_cm⁻¹": "35 48 72 80 87 97 115 120 131 147 161 181 198 204 216 240 265 278 283 306 332 343 358 402 437 442 507 517 566 583 619 644 654 692 697 752 766 804 806 912 935 948 959 961 972 983 999 1124 1196 1225 1249 1258 1292 1304 1333 1343 1377 1424 1484 1607 1682 1716 1722 1749 3040 3098 3143 3182 3347 3645 3671 3786", "B3LYP-D4_atoms_Å": "W 0.000 0.000 0.000; O -0.849 1.506 0.928; C -1.348 2.695 0.614; O -2.208 2.857 -0.226; C -0.755 3.834 1.435; C 0.724 3.972 1.154; O 1.501 3.333 2.026; O 1.173 4.581 0.197; H -1.255 4.769 1.160; H -0.914 3.609 2.499; O 1.308 1.694 -0.685; C 2.526 1.777 -0.881; O 3.114 2.936 -0.979; C 3.438 0.595 -0.980; C 2.788 -0.761 -1.184; O 1.610 -0.973 -0.638; O 3.376 -1.647 -1.780; H 3.981 0.547 -0.017; H 4.196 0.771 -1.754; O -0.862 0.074 -1.492; O -0.725 -1.318 0.848; O 1.381 0.371 1.824; H 2.441 3.454 1.786; H 2.482 3.665 -0.738; H 2.279 0.001 1.785; H 1.482 1.317 2.046", "forms_compared_with_outer_waters": {"about": "Each is from its own search, and as DFT left it. Their free energies are by ωB97M-V and B3LYP-D4's vibrations, since the learned potential's were in doubt here.", "forms": [{"form": "[WO₂(C₃H₃O₄)₂(H₂O)]", "spin": "singlet", "shape": "octahedral", "donors": {"carboxyl O of C₃H₃O₄": 3, "O": 2, "H₂O": 1}, "the_ligands'_movable_protons_are_on": {"carboxyl O": 2}, "free_energy_kJ_per_mol": 0}, {"form": "[WO₂(C₃H₃O₄)(C₃H₄O₄)(OH)]", "spin": "singlet", "shape": "octahedral", "donors": {"carboxyl O of C₃H₄O₄": 1, "carboxyl O of C₃H₃O₄": 2, "O": 2, "OH": 1}, "the_ligands'_movable_protons_are_on": {"carboxyl O": 3}, "free_energy_kJ_per_mol": 10}, {"form": "[WO₂(C₃H₃O₄)₂]", "spin": "singlet", "shape": "octahedral", "donors": {"carboxyl O of C₃H₃O₄": 4, "O": 2}, "the_ligands'_movable_protons_are_on": {"carboxyl O": 2}, "free_energy_kJ_per_mol": 18}]}, "its_clusters_with_outer_waters": [{"hydrogen_bonds_given_to_the_outer_waters": 3, "hydrogen_bonds_taken_from_them": 6, "ωB97M-V_charge_on_them_e": 0.14, "B3LYP-D4_bonds_to_the_centre_Å": {"carboxyl O of C₃H₃O₄": [1.959, 1.985, 2.205], "O": [1.732, 1.741], "H₂O": [2.247]}, "ωB97M-V_chemical_potential_less_that_with_no_outer_waters_kJ_per_mol": -45.4}], "the_first_cluster's_B3LYP-D4_atoms_Å": "W 0.000 0.000 0.000; O -0.481 1.680 0.884; C -1.175 2.769 0.566; O -2.216 2.742 -0.056; C -0.548 4.047 1.097; C 0.941 4.081 0.818; O 1.693 3.656 1.795; O 1.378 4.464 -0.271; H -1.037 4.905 0.624; H -0.723 4.071 2.183; O 0.567 1.440 -1.570; C 1.415 1.406 -2.482; O 1.513 2.363 -3.339; C 2.421 0.303 -2.617; C 1.985 -1.067 -2.146; O 1.160 -1.146 -1.131; O 2.441 -2.079 -2.663; H 3.273 0.597 -1.973; H 2.794 0.244 -3.644; O -1.488 -0.287 -0.838; O -0.078 -1.081 1.362; O 2.027 0.727 0.642; H 2.726 3.653 1.592; H 0.865 3.151 -3.106; H 2.665 0.055 1.051; H 2.012 1.502 1.227; O 0.256 -3.891 0.841; H 0.114 -2.946 1.052; H 0.415 -4.312 1.700; O 3.631 -0.931 1.819; H 3.014 -1.313 2.491; H 3.985 -1.697 1.293; O -2.104 1.258 -3.168; H -1.986 0.796 -2.314; H -1.689 2.123 -3.028; O 4.181 3.567 1.409; H 4.282 3.552 0.427; H 4.539 2.704 1.743; O 0.004 4.272 -2.637; H 0.395 4.478 -1.753; H 0.117 5.076 -3.169; O 5.225 1.236 2.362; H 5.400 1.275 3.314; H 4.673 0.426 2.231; O 1.643 -1.853 3.454; H 0.955 -1.567 2.817; H 1.496 -1.311 4.244; O 3.896 3.776 -1.306; H 3.849 2.937 -1.787; H 2.970 3.982 -1.053; O -0.184 -0.426 -4.334; H 0.299 0.055 -5.021; H -0.855 0.214 -4.006; O 2.430 -4.187 -0.823; H 1.645 -4.074 -0.232; H 2.324 -3.513 -1.531; O 4.586 -2.997 0.363; H 5.059 -3.648 0.904; H 3.821 -3.490 -0.030; O 2.627 -6.737 -1.865; H 3.567 -6.964 -1.813; H 2.569 -5.825 -1.492"}], "notes_on_the_results": {"doubts": ["[WO₂(C₃H₃O₄)₂(H₂O)]: Other clusters with outer waters were dropped as DFT relaxed them (in 1 attempt, a hydroxide or hydronium ion split off), so any that lasted may be untypical."]}, "run_times": ["a search by a learned potential (OrbMol-v2, with a cheap continuum), with single points by B3LYP-D4 in C-PCM water in PySCF (24 atoms): 357 s on 16 vCPUs (AMD EPYC).", "relaxation of the likeliest forms by B3LYP-D4 in C-PCM water, in PySCF, 3 runs (21 atoms): 144 to 734 s each on 8 vCPUs (AMD EPYC).", "a search by a learned potential (OrbMol-v2, with a cheap continuum), with single points and forces by B3LYP-D4 in C-PCM water in PySCF, 3 runs (24 to 32 atoms): 604 to 1,419 s each on 16 vCPUs (AMD EPYC, Intel Xeon).", "a search by a learned potential (OrbMol-v2, with a cheap continuum), with single points by B3LYP-D4 in C-PCM water in PySCF, 2 runs (3 to 11 atoms): 18 to 197 s each on 8 vCPUs (AMD EPYC).", "relaxation of the likeliest forms by B3LYP-D4 in C-PCM water, in PySCF, 3 runs (3 to 11 atoms): 17 to 144 s each on 4 vCPUs (AMD EPYC).", "vibrations by B3LYP-D4 in C-PCM water, in PySCF, 3 runs (3 to 11 atoms): 5 to 209 s each on 4 vCPUs (AMD EPYC).", "def2-TZVPD single points in PySCF, in four functionals in SMD water, and in ωB97M-V also in C-PCM and a vacuum, 14 runs (3 to 21 atoms): 11 to 1,619 s each on 4 vCPUs (AMD EPYC, Intel Xeon).", "vibrations by B3LYP-D4 in C-PCM water, in PySCF, 7 runs (18 to 26 atoms): 432 to 2,096 s each on 16 vCPUs (AMD EPYC).", "a search for forms with more bound waters by a learned potential (OrbMol-v2, with a cheap continuum), with single points by B3LYP-D4 in C-PCM water in PySCF, 2 runs (24 to 29 atoms): 83 to 146 s each on 8 vCPUs (AMD EPYC).", "a search of outer waters by a learned potential (OrbMol-v2, with a cheap continuum), 11 runs (47 to 62 atoms): 768 to 1,957 s each on 32 vCPUs (AMD EPYC, Intel Xeon).", "relaxation with outer waters by B3LYP-D4 in C-PCM water, in PySCF, 10 runs (47 to 57 atoms): 398 to 2,018 s each on 16 vCPUs (AMD EPYC, Intel Xeon).", "a search of outer waters by a learned potential (OrbMol-v2, with a cheap continuum), with a closed-shell stand-in for the centre, 5 runs (54 to 62 atoms): 1,064 to 2,228 s each on 32 vCPUs (AMD EPYC, Intel Xeon).", "def2-TZVPD single points in PySCF, in three functionals in SMD water, 3 runs (54 to 59 atoms): 965 to 1,957 s each on 32 vCPUs (AMD EPYC).", "vibrations with outer waters by B3LYP-D4 in C-PCM water, in PySCF, 18 runs (47 to 62 atoms): 1,729 to 6,333 s each on 32 vCPUs (AMD EPYC, Intel Xeon).", "a search by a learned potential (OrbMol-v2, with a cheap continuum), with single points and forces by B3LYP-D4 in C-PCM water in PySCF (11 atoms): 156 s on 8 vCPUs (AMD EPYC).", "def2-TZVPD single points in PySCF, in three functionals in SMD water, 6 runs (47 atoms): 655 to 1,094 s each on 16 vCPUs (AMD EPYC, Intel Xeon).", "relaxation of the likeliest forms by B3LYP-D4 in C-PCM water, in PySCF, 2 runs (26 to 29 atoms): 139 to 950 s each on 16 vCPUs (AMD EPYC, Intel Xeon).", "def2-TZVPD single points in PySCF, in four functionals in SMD water, and in ωB97M-V also in C-PCM and a vacuum, 5 runs (23 to 29 atoms): 877 to 1,562 s each on 8 vCPUs (AMD EPYC).", "relaxation with outer waters by B3LYP-D4 in C-PCM water, in PySCF, 6 runs (59 to 62 atoms): 1,784 to 4,700 s each on 32 vCPUs (Intel Xeon).", "def2-TZVPD single points in PySCF, in three functionals in SMD water, 2 runs (62 atoms): 992 to 1,201 s each on 60 vCPUs (Intel Xeon)."]}